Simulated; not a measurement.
{"formula": "Cs2(O2)Br", "space_group": "C2/m", "property": "relaxed structure and formation energy", "method": {"name": "r²SCAN+rVV10", "program": "dft"}, "notes": ["A learned potential took the relaxation's first steps, and DFT finished it. No distortion of lower symmetry was looked for, except any that an order of spins or orbitals brings, so the crystal may be unstable against one.", "The hull is built from a list of measured and predicted phases of these elements, in the same method. Most of those were relaxed by a learned potential and then loosely by DFT, which in a few left the potential's cell as it was.", "The formation energy is relative to bcc Cs, solid Br₂ and O₂ molecules.", "Our list of phases has no other structure of this formula, so none was compared.", "Its gap is called direct or indirect in the zone of the magnetic cell, which is twice as large as the crystal's primitive cell and folds its bands.", "Where the moments lie on non-metals, the gap in r²SCAN+rVV10 can be far narrower than a hybrid functional's.", "r²SCAN+rVV10 can choose the wrong magnetic order, or give one to a crystal that really has none."], "caution": "Some of these results are doubtful; see the notes after them.", "structure": {"cell": {"a": 7.748, "b": 5.202, "c": 8.14, "beta": 96.81}, "sites": [["Cs", "4i", 0.3309, 0, 0.7258], ["Br", "2a", 0, 0, 0], ["O", "4h", 0, 0.1277, 0.5]], "relaxed_in": "r²SCAN+rVV10", "before_relaxation": {"source": "a calculated one from the Alexandria database", "space_group": "C2/m", "cell": {"a": 8.181, "b": 5.233, "c": 8.329, "beta": 96.8}, "sites": [["Cs", "4i", 0.3183, 0, 0.7277], ["Br", "2a", 0, 0, 0], ["O", "4h", 0, 0.1293, 0.5]]}}, "values": {"formation_energy_eV_per_atom": -1.399, "energy_above_hull_meV_per_atom": 36, "cohesive_energy_eV_per_atom": 3.15, "band_gap_eV": 1.02, "gap_is_direct": true, "least_direct_gap_eV": 1.02, "density_g_per_cm3": 3.85, "volume_Å3_per_atom": 32.58, "magnetic_order": "antiferromagnetic", "kind_of_order_is_decided_in_this_method": false, "net_moment_μB_per_formula_unit": 0.0, "dimensions_of_bonding": 3, "is_polar": false, "nearest_neighbours_Å": {"O–O": 1.33, "Cs–O": 3.05, "Cs–Br": 3.57}, "neighbours": {"Cs": "4 O (2 at 3.05 and 2 at 3.07 Å) and 3 Br (2 at 3.57 and 1 at 3.59 Å)", "Br": "6 Cs (4 at 3.57 and 2 at 3.59 Å)", "O": "1 O at 1.33 Å and 4 Cs (2 at 3.05 and 2 at 3.07 Å)"}, "lowest_mixture_of_other_formulas": [{"formula": "CsO2", "space_group": "C2/c", "share_of_atoms": 0.6, "formation_energy_eV_per_atom": -1.017, "structure_is_from": "our own calculations"}, {"formula": "CsBr", "space_group": "Pm-3m", "share_of_atoms": 0.4, "formation_energy_eV_per_atom": -2.06, "structure_is_from": "the Materials Project"}], "energy_above_that_mixture_meV_per_atom": 36}, "notes_on_the_results": {"notes": ["The lowest orders that were compared lie within 1 meV per magnetic atom of each other, so in this method the crystal would order only below about 10 K, if at all, unless other pairs of spins couple more strongly.", "The relaxed crystal is itself among the listed phases, one from Alexandria.", "The magnetic order is undecided, since the lowest states are too close to rank with confidence.", "The gap depends on the order: in r²SCAN+rVV10 and on the same k-points, another state, with a net moment of 1.0 μB per formula unit, has a gap that is 0.23 eV narrower."], "on_the_method": {"known_error": "On compounds with a large volume per atom in our tests, it missed measured formation enthalpies by 0.06 eV per atom and volumes by 1.7% on average. Its competing phases and elements may have used any of our builds. Put on one zero, their energies agreed within 0.13 meV per atom in nine of ten, but about one magnetic run in fifty ended in another state."}}, "run_times": {"relaxation_and_ground_state": ["The learned potential PET-MAD, first guess at the structure, which DFT may not use (5 atoms): 11 s on 4 vCPUs (AMD EPYC).", "r²SCAN+rVV10 single point, 10 runs: from 5 s (5 atoms, 108 k-points, spin-polarised, light settings) to 13 s (5 atoms, 64 k-points, spin-polarised) on 4 vCPUs (AMD EPYC), summing to 84 s.", "r²SCAN+rVV10 single point, 4 runs (spin-polarised): from 6 s (10 atoms, 54 k-points, light settings) to 11 s (10 atoms, 128 k-points) on 16 vCPUs (AMD EPYC), summing to 33 s.", "r²SCAN+rVV10 relaxation (5 atoms, 108 k-points, spin-polarised, 8 steps): 17 s on 16 vCPUs (AMD EPYC).", "r²SCAN+rVV10 single point with band energies, 2 runs (10 atoms, 128 k-points, spin-polarised): 10 s (bands at 10 k-points) and 18 s (bands at 66 k-points) on 16 vCPUs (AMD EPYC).", "Together these used 27 vCPU-minutes."]}}